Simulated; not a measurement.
{"formula": "Ag3RhCl6", "space_group": "P2_1/c", "property": "spin–orbit splittings at the band edges", "method": {"name": "r²SCAN with spin–orbit coupling", "program": "dft", "known_error": "In our tests on 11 semiconductors with no atom heavier than tellurium, r²SCAN's split-off energies were typically 5% under the measured ones (in Carrier and Wei, arXiv:cond-mat/0403409), while its gaps are usually too narrow, and its spin splittings have had only one test against measurement (Sakano et al., arXiv:1205.3005)."}, "notes": ["The bands, and so the gap, were made self-consistent with spin–orbit coupling, with no atom moved.", "The crystal has an inversion, which with time reversal keeps every level twofold, so no band's spins are split.", "Coordinates of k are in the reciprocal axes of the conventional cell.", "The remaining notes are on the crystal's structure and ground state.", "r²SCAN puts Cu's and Ag's filled d levels too high, so such a compound's gap is typically 1 to 2 eV too narrow, and can close."], "structure": {"cell": {"a": 6.543, "b": 6.718, "c": 11.736, "beta": 124.37}, "sites": [["Ag", "2a", 0, 0, 0], ["Ag", "4e", 0.2677, 0.0754, 0.742], ["Rh", "2d", 0.5, 0, 0.5], ["Cl", "4e", 0.1453, 0.058, 0.2752], ["Cl", "4e", 0.2645, 0.6732, 0.0622], ["Cl", "4e", 0.4156, 0.2022, 0.0735]], "relaxed_in": "r²SCAN", "starting_structure": "a calculated one from the Alexandria database"}, "values": {"r²SCAN_gap_without_the_coupling_eV": 1.37, "r²SCAN_gap_with_the_coupling_eV": 1.36, "valence_top_at": "Γ", "conduction_bottom_at": "near k = (0.08, 0, −0.29)", "valence_spin_splitting_meV": 0, "valence_spin_splitting_coefficient_α_eV_Å": 0, "conduction_spin_splitting_meV": 0, "conduction_spin_splitting_coefficient_α_eV_Å": 0}, "ground_state": {"method": "r²SCAN", "program": "dft", "energy_above_hull_meV_per_atom": 14, "magnetic_order": "none"}, "notes_on_the_results": {"notes": ["Without the coupling, neither edge is a threefold level that lies clear of the other bands, so no split-off energy is given."]}, "run_times": {"this_property": ["r²SCAN+SOC single point with band energies (20 atoms, 24 k-points, with a search for the band edges over many further k-points): 37 s on 16 vCPUs (Intel Xeon)."]}}